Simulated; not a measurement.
{"formula": "TlAuThTe3", "space_group": "Cmcm", "property": "electric field gradients and quadrupole couplings", "method": {"name": "r²SCAN+rVV10", "program": "dft", "known_error": "These runs use's own PAW data, which differ from the ground state's."}, "notes": ["The gradients are for atoms at rest. Vzz is the tensor's principal value of largest size. A coupling is the size of eQVzz/h, for the isotope's tabulated quadrupole moment Q (Stone, IAEA, INDC(NDS)-0833, 2021). A site's number counts its element's sites in the structure's order.", "Spin–orbit coupling is left out, which can move the gradients at and beside Tl, Au, Th and Te. In our tests it moved some heavy elements' by next to nothing, and Bi's in Bi₂Se₃ by over half.", "We haven't compared a gradient at Tl and Th with measurement, so the known error doesn't cover it.", "The remaining notes are on the crystal's structure and ground state.", "The gap in r²SCAN+rVV10 is typically 20 to 30% too narrow, by our tests.", "With spin–orbit coupling a gap in r²SCAN+rVV10 is usually too narrow, so it needn't be nearer the real one than the gap without."], "structure": {"cell": {"a": 4.4, "b": 15.314, "c": 11.403}, "sites": [["Tl", "4c", 0, 0.2401, 0.25], ["Au", "4c", 0, 0.532, 0.25], ["Th", "4a", 0, 0, 0], ["Te", "4c", 0, 0.9169, 0.25], ["Te", "8f", 0, 0.3591, 0.556]], "relaxed_in": "r²SCAN+rVV10", "starting_structure": "a calculated one from the Open Quantum Materials Database"}, "values": {"sites": {"Tl": {"Vzz_1e21_V_per_m2": -3.57, "asymmetry": 0.13}, "Au": {"Vzz_1e21_V_per_m2": -4.22, "asymmetry": 0.22, "Vzz_axis": "along c", "isotope": "197Au", "quadrupole_coupling_size_MHz": 55.8, "highest_NQR_line_MHz": 28.1}, "Th": {"Vzz_1e21_V_per_m2": 9.89, "asymmetry": 0.7, "isotope": "229Th", "quadrupole_coupling_size_MHz": 744, "highest_NQR_line_MHz": 207}, "Te1": {"Vzz_1e21_V_per_m2": -25.2, "asymmetry": 0.53}, "Te2": {"Vzz_1e21_V_per_m2": 26.5, "asymmetry": 0.07}}}, "ground_state": {"method": "r²SCAN+rVV10", "program": "dft", "energy_above_hull_meV_per_atom": 0, "magnetic_order": "none"}, "notes_on_the_results": {"notes": ["By Löwdin's projections in the DFT code, Au's d orbitals hold 9.72 electrons, and dxy + dx²−y² − (dxz + dyz)/2 − dz² is +0.04, with z along the axis of Vzz. These counts move charge from anions to cations, so they compare only between sites with like neighbours, and to about 0.03 electron. A positive imbalance makes Vzz more positive, but uneven p orbitals, which aren't counted, often outweigh it.", "The gradient at Au is less sure than the known error says. Those of linear gold(I) were 11 to 38% too small, and those of square-planar gold(III) up to 1.9 mm/s off, most of all where the measured one is near zero."]}, "run_times": {"this_property": ["r²SCAN+rVV10 single point with electric field gradients (12 atoms, 120 k-points): 97 s on 4 vCPUs (Intel Xeon).", "r²SCAN+rVV10 single point (12 atoms, 120 k-points): 61 s on 4 vCPUs (Intel Xeon).", "Together these used 11 vCPU-minutes."]}}